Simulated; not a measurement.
{"formula": "K3Ba2CeO6", "space_group": "C2/m", "property": "orbital make-up of the electronic states", "method": {"name": "r²SCAN, with Löwdin's projections of the states", "program": "our DFT code", "known_error": "In our tests on 61 crystals, our DFT code and VASP agreed within 0.05 eV on a centre and 1 point on a share nine times in ten, but another choice of orbitals often changes a share by 10 to 60% of itself, and typically moves a centre by 0.1 eV, or by 0.3 for an early metal's d and 0.7 for a metal's p."}, "notes": ["Our DFT code projects the states on free atoms' orbitals, made orthogonal by Löwdin's method, and our own script averages over energy, so counts and shares are approximate.", "A shell's centre is the mean energy of the middle 80% of its filled states, over all its element's atoms, and its marks are the means around their 10% and 90% points. Its count includes its share of the bonds, so a formally empty shell has one too.", "What a shell has below the lowest energy that is counted, as in the 2s bands of N, O and F, is left out, so its count can be short.", "Energies are from the Fermi level, and states are counted down to −12 eV, or −17 for K 3p and Ba 5p. A shell may have gaps between its marks, so its centre is a mean and needn't be a level. Weight in a distant band can pull a mark far out, and the centre too.", "Densities of states are of both spins, and are converged to about 5%, except beside narrow peaks and in dips. Those at the Fermi level are averaged over about 0.1 eV, so beside a steep edge they take in its tail.", "The empty d shell of K isn't projected on, though those of Ca, Sr and Ba are. So the other atoms' figures take in part of that weight, and can read up to about a fifth higher than they would beside one of those three.", "The rest of the states lies in shells that aren't named, such as most elements' outer s, or in no orbital, as between the atoms. Most metals' empty p shells aren't projected on, so their neighbours' counts and shares take in part of that weight.", "The empty d shell of Ba is projected on for the shares, and not for the counts.", "The d shells of Ba and Ce are wide enough to take in part of the neighbours' states, so their weight in the filled states and at the Fermi level can be too high.", "These states are calculated without spin–orbit coupling, which would split Ba 5p and Ce 4f.", "The remaining notes are on the crystal's structure and ground state.", "r²SCAN leaves the 4f electron of trivalent Ce at the Fermi level, which can make an insulator a metal. A partly filled 4f shell has several states in r²SCAN, and a calculation can end in one that is up to 0.1 eV per atom above the lowest.", "Without a U, r²SCAN can turn an insulating oxide or halide with moments into a metal.", "r²SCAN can give a metal moments that are too large, or that the real one lacks, and can choose the wrong order."], "caution": "The crystal's structure or ground state is in some doubt; see the notes after the results.", "structure": {"cell": {"a": 6.616, "b": 11.39, "c": 6.615, "beta": 110.06}, "sites": [["K", "2a", 0, 0, 0], ["K", "4g", 0, 0.3403, 0], ["Ba", "4h", 0, 0.1665, 0.5], ["Ce", "2d", 0, 0.5, 0.5], ["O", "4i", 0.2752, 0, 0.6984], ["O", "8j", 0.2098, 0.357, 0.7039]], "relaxed_in": "r²SCAN", "starting_structure": "a calculated one from the Alexandria database"}, "values": {"filled_shells": {"K 3p": {"electrons_per_atom": 6.0, "centre_eV": -12.41, "lower_mark_eV": -12.6, "upper_mark_eV": -12.3}, "Ba 5p": {"electrons_per_atom": 5.9, "centre_eV": -10.42, "lower_mark_eV": -10.8, "upper_mark_eV": -9.5}, "Ce 5d": {"electrons_per_atom": 1.5, "centre_eV": -1.64, "lower_mark_eV": -2.4, "upper_mark_eV": -1.0}, "Ce 4f": {"electrons_per_atom": 0.9, "centre_eV": -0.57, "lower_mark_eV": -1.2, "upper_mark_eV": -0.1}, "O 2p": {"electrons_per_atom": 5.0, "centre_eV": -0.92, "lower_mark_eV": -1.8, "upper_mark_eV": -0.2}}, "states_at_the_fermi_level_per_eV_per_atom": 0.89, "mean_states_per_eV_per_atom_in_ranges_from_the_fermi_level": {"−1.5 to 0 eV": 1.5, "−0.3 to 0 eV": 1.37, "0 to 0.3 eV": 0.28, "0 to 1.5 eV": 0.057}, "shares_at_the_fermi_level_percent": {"O 2p": 87, "Ce 4f": 4, "Ba 5d": 1, "the rest": 7}, "states_at_the_fermi_level_per_eV_per_atom_of_its_element": {"Ba 5d": 0.074, "Ce 5d": 0.028, "Ce 4f": 0.45, "O 2p": 1.55}}, "ground_state": {"method": "r²SCAN", "program": "our DFT code", "energy_above_hull_meV_per_atom": 55, "magnetic_order": "ferromagnetic", "kind_of_order_is_decided_in_this_method": false}, "notes_on_the_results": {"notes": ["Within 1.5 eV of the Fermi level the density of states, per eV and atom and averaged over about 0.1 eV, is highest (2.11) at −0.40 eV. It stays above half of that from −1.83 to −0.03 eV, which reaches beyond those 1.5 eV. Within 1.5 eV of the Fermi level it is lowest (0.000) at +1.45 eV.", "The remaining notes are on the crystal's structure and ground state.", "The magnetic order is undecided, since the lowest states are too close to rank with confidence.", "The ground state's Fermi level lies about 0.1 eV below a gap of about 2.6 eV, with 1 hole between them for every 12 atoms."]}, "run_times": {"this_property": ["Our DFT code, r²SCAN single point with density of states, 2 runs (12 atoms, 294 k-points, 1,584-point k-mesh for the density of states, spin-polarised): 2.4 to 2.8 min each on 16 vCPUs (Intel Xeon).", "Of these, the runs added for the analysis of the shells (methods run: r²SCAN) used 45 vCPU-minutes.", "Of these, the runs added for the analysis of the Fermi level (methods run: r²SCAN) used 38 vCPU-minutes.", "A calculation may also rest on runs that weren't added for it."]}}